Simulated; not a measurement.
{"formula": "BaNb2O3(AsO4)2", "space_group": "R-3m", "property": "Seebeck coefficient against doping and temperature", "of": {"carriers": "electrons"}, "method": {"name": "Boltzmann equation at a constant relaxation time, on HSE06's bands with spin–orbit coupling, as our own script fitted them to its levels and r²SCAN's", "program": "The DFT code and BoltzTraP2 26.3.1", "known_error": "In our only tests with gaps over 1 eV in r²SCAN, on three oxides and TiCoSb, whose gaps reach 2.2 eV, it fell short of all 14 measured coefficients, typically by a third."}, "notes": ["BoltzTraP2 interpolated the bands from 126 k-points that symmetry leaves distinct, and misses further points near the edges by about 2 meV.", "Each mass is that of one parabolic band with as many electrons and the same conductivity or Seebeck coefficient.", "While one sign of carrier conducts, the coefficient depends on how the relaxation time changes with energy, and not on its length. The second set of values has scattering in proportion to the density of states, which in doped crystals missed measurements by more, nearly always falling short, and sometimes had the wrong sign.", "Doping only moves the Fermi level in the static crystal's bands, which is crude at 10²¹ per cm³. Phonon drag and polarons are left out, and whether the crystal can be so doped or so heated isn't calculated.", "The remaining notes are on the crystal's structure and ground state.", "The gap in r²SCAN is typically 20 to 30% too narrow, by our tests."], "caution": "Some of these results are doubtful; see the notes after them.", "structure": {"cell": {"a": 5.463, "c": 28.889}, "sites": [["Ba", "3a", 0, 0, 0], ["Nb", "6c", 0, 0, 0.1304], ["As", "6c", 0, 0, 0.3977], ["O", "6c", 0, 0, 0.3406], ["O", "9d", 0.5, 0, 0.5], ["O", "18h", 0.1652, 0.8348, 0.0844]], "relaxed_in": "r²SCAN", "starting_structure": "a calculated one, made by putting other elements into a structure from the Materials Project or the Crystallography Open Database and relaxing it with the learned potential PET-OMat"}, "values": {"net_doping_per_cm3": [1e+18, 1e+19, 1e+20, 1e+21], "seebeck_coefficient_microvolt_per_K": {"300 K": [-517, -319, -124, -101], "600 K": [-612, -415, -229, -150], "900 K": [-711, -514, -324, -183]}, "seebeck_coefficient_with_scattering_by_density_of_states_microvolt_per_K": {"300 K": [-499, -301, -104, 13], "600 K": [-554, -356, -158, -34], "900 K": [-612, -414, -220, -89]}, "seebeck_coefficient_by_axis_microvolt_per_K": {"a": {"300 K": [-517, -319, -124, -100], "600 K": [-612, -415, -229, -150], "900 K": [-711, -514, -324, -183]}, "c": {"300 K": [-452, -256, -96, -160], "600 K": [-679, -485, -327, -165], "900 K": [-766, -568, -375, -171]}}, "conductivity_over_relaxation_time_1e18_per_ohm_m_s": {"300 K": [0.033, 0.33, 3.1, 17], "600 K": [0.027, 0.27, 2.5, 19], "900 K": [0.023, 0.23, 2.2, 20]}, "conductivity_over_relaxation_time_by_axis_1e18_per_ohm_m_s": {"a": {"300 K": [0.05, 0.49, 4.6, 26], "600 K": [0.04, 0.4, 3.8, 29], "900 K": [0.034, 0.34, 3.3, 30]}, "c": {"300 K": [9e-05, 0.00084, 0.0049, 0.13], "600 K": [6.9e-05, 0.00068, 0.0066, 0.12], "900 K": [8.2e-05, 0.00082, 0.0084, 0.1]}}, "fermi_level_above_the_conduction_band_bottom_eV": {"300 K": [-0.1, -0.04, 0.04, 0.22], "600 K": [-0.25, -0.13, 0.0, 0.19], "900 K": [-0.44, -0.26, -0.07, 0.16]}, "conductivity_mass_in_electron_masses": {"300 K": [0.85, 0.86, 0.92, 1.6], "600 K": [1.1, 1.1, 1.1, 1.5], "900 K": [1.2, 1.2, 1.3, 1.4]}, "seebeck_mass_in_electron_masses": {"300 K": [1.2, 1.2, 1.0, 3.6], "600 K": [1.3, 1.3, 1.3, 3.0], "900 K": [1.8, 1.8, 1.9, 2.8]}, "highest_power_factor_over_relaxation_time_1e10_W_per_m_K2_s": {"300 K": 18, "600 K": 43, "900 K": 66}, "doping_at_that_power_factor_per_cm3": {"300 K": 1e+21, "600 K": 1e+21, "900 K": 1e+21}, "seebeck_coefficient_at_that_power_factor_microvolt_per_K": {"300 K": -101, "600 K": -150, "900 K": -183}, "gap_of_these_bands_eV": 3.61}, "ground_state": {"method": "r²SCAN", "program": "dft", "energy_above_hull_meV_per_atom": 9, "magnetic_order": "none"}, "notes_on_the_results": {"notes": ["The bands are r²SCAN's, corrected by a fit to HSE06's own levels at 47 k-points. Near the edges the fit misses a point that is left out of it by about 8 meV, on average.", "The bands have a gap of 3.61 eV, against a gap of 2.56 eV in r²SCAN with spin–orbit coupling.", "Within 0.3 eV of their bottom, the conduction bands have minima at Γ (one valley) and at Γ (one valley, 0.28 eV higher). Near the valence band's top the fit misses one of HSE06's own levels by 26 meV.", "The values without an axis are for grains of all orientations side by side. It can conduct under 5% as well along c as it does at best, so the coefficient there is of little use.", "The highest power factor is sought among the dopings of 10¹⁷ to 10²¹ per cm³ that give the coefficient the carriers' own sign, and leave the Fermi level within 0.5 eV of the gap. At 300, 600 and 900 K it is still rising at one of those limits."]}, "run_times": {"this_property": ["r²SCAN+SOC single point with band energies, 5 runs (16 atoms, 49 k-points): from 8 s (bands at 5 k-points) to 53 s (bands at 64 k-points) on 16 vCPUs, summing to 95 s.", "Gaussian-process model of a hybrid's correction to the bands, 4 runs: 1 to 3 s each on 4 vCPUs (AMD EPYC), summing to 7 s.", "HSE06+SOC single point with band energies, 4 runs (16 atoms, 25 k-points, light settings): from 2.5 min (bands at 9 k-points) to 3.9 min (bands at 12 k-points) on 16 vCPUs (Intel Xeon), summing to 13 min.", "BoltzTraP2, band interpolation and Boltzmann transport (16 atoms, 14 bands, 126 irreducible k-points): 6 s on 4 vCPUs (AMD EPYC).", "BoltzTraP2, band interpolation and search for valleys (16 atoms, 14 bands, 126 irreducible k-points): 3 s on 4 vCPUs (AMD EPYC).", "Together these used 3.8 vCPU-hours."]}}